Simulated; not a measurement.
{"material": "amorphous SiO₂/largely crystalline HfO₂ with an oxide layer of 75% Pa and 25% Nb", "family": "dipole layers between amorphous silica and largely crystalline hafnia", "design": {"dopant": "Nb", "codopant": "Pa", "share": 75}, "added_cations_1e14_per_cm2": {"Nb": 1.81, "Pa": 5.44}, "method": "Learned potentials made this structure. NEP89 quenched the two films, and PET-MAD relaxed them, and then, with every mass set to 25 u, melted the middle of the stack at 5000 K, held it at 3200 K for 4.5 ps, cooled it to 1400 K in 9 ps and then to 100 K, and relaxed it. r²SCAN at 500 eV (PAW, Γ point, dipole correction) then relaxed it for up to 12 steps, towards 0.12 eV/Å. Atoms tagged 0 stayed where the potentials put them, and those tagged 2 moved as one body. The undoped stacks' and crystalline oxides' values were calculated beforehand in the DFT code, with the same PAW files. A threshold shift is the vacuum step of a blank, which is the same stack with a layer of HfO₂, less this stack's.", "check_against_measurements": "This method missed its check: for six elements, differences between mean shifts were 0.32 V off, where 0.25 was allowed and predicting no change gives 0.44. That supports a large change's direction, and not its size. The other quantities are unchecked. No measured shift was compared for Nb. No measured shift was compared for Pa.", "limits": "There is no silicon channel, gate metal or fixed charge, and the layer was put at the interface by hand. The potentials have no explicit long-range electrostatics. PET-MAD's energies favour large dipoles more than r²SCAN's do, so it probably exaggerates differences between layers. The slab's free faces can set its gap. The melt's height is fixed by an assumed volume for each oxide, which the added thickness mostly repeats.", "note": "This is one small glass. Its step scatters from glass to glass by 0.6 to 1.2 V, depending on the layer, so only the mean of many is a prediction. A state's shares are as the DFT code divides it among the atoms, and another division would give other shares.", "zero_of_the_shifts": "The blank only adds HfO₂ to HfO₂, which should shift nothing, yet its vacuum step lies 0.26 ± 0.05 V from that of the stack with no layer, for an unknown cause. So the zero of these shifts is unsure by about that much, and those from the blank were mostly more negative than the measured ones. This layer's mean shift is negative from the blank and positive from the stack with no layer, so the calculation doesn't show which way it moves a threshold.", "threshold_shift_of_all_cells_V": {"mean": -0.155, "standard_error": 0.06, "cells": 128, "mean_from_the_stack_with_no_layer": 0.11}, "r2SCAN": {"vacuum_step_hafnia_less_silica_eV": -1.906, "slab_gap_eV": 3.008, "highest_filled_state_shares": {"Si": 0.0, "O": 0.96, "Hf": 0.04, "Pa": 0.0, "Nb": 0.0}, "lowest_empty_state_shares": {"Si": 0.0, "O": 0.09, "Hf": 0.01, "Pa": 0.9, "Nb": 0.0}, "threshold_shift_V": 0.363, "largest_force_left_eV_per_angstrom": 0.102, "dopants": {"Nb": {"effective_coordination_number": 4.88, "oxygen_bond_angstrom": 1.93, "share_of_its_oxygens_on_Si": 0.4, "share_of_its_oxygens_on_Hf": 0.3}, "Pa": {"effective_coordination_number": 4.98, "oxygen_bond_angstrom": 2.16, "share_of_its_oxygens_on_Si": 0.26, "share_of_its_oxygens_on_Hf": 0.63}}, "Si_O_Si_bridges": 42, "oxygens_on_one_Si": 12, "O_O_bonds": 0}, "structure_from_the_learned_potentials": {"cell_angstrom": [10.5, 10.5, 30.0], "elements": "Si O Si Si Si O O O O Si O O Si O O O O O Si O O Si O O Si Si O Si O Si O O O O Si O O Si O Si O O O Si Si O Si Si Si O Si O O O Si O O O O O O O O Si O O O O O Si O O Hf O Hf O O O O O O Hf O O O Hf Hf O Hf O O Hf Hf Hf O O Hf O Hf O O Hf Hf Hf O Hf O O O Hf O O Hf Hf Hf O O O O O O Hf O O Hf O O O O O O O O O O Hf O O Hf Hf O O O O Pa O O O O O O O O Pa Pa Nb O O Nb O O O Pa Pa O O O O O Pa O O", "tags": "0000100111000100000111001101100111011011100001101100001110011011110010002212121222122121222221112111211221222211221221211221112222211111121111111111111111111111111111111111", "positions_angstrom": [[8.664, 9.329, 6.364], [10.185, 8.838, 6.303], [7.684, 6.596, 6.217], [7.259, 2.282, 8.643], [7.988, 8.551, 11.652], [2.057, 10.131, 6.285], [5.978, 1.662, 7.85], [4.61, 6.272, 13.195], [5.248, 3.756, 12.549], [2.785, 2.372, 9.25], [9.453, 3.037, 5.371], [3.985, 9.291, 7.761], [4.941, 5.082, 6.391], [10.367, 7.075, 19.028], [10.035, 4.465, 7.62], [1.264, 8.725, 8.349], [8.048, 9.364, 7.884], [1.68, 3.224, 8.417], [7.469, 8.053, 8.684], [0.961, 0.81, 12.818], [3.262, 7.695, 9.67], [1.225, 0.707, 11.205], [6.226, 5.941, 5.874], [8.746, 0.332, 5.754], [5.256, 4.414, 9.362], [5.566, 5.339, 12.246], [8.416, 2.32, 7.528], [8.828, 0.984, 10.986], [4.103, 3.279, 9.528], [5.539, 1.998, 6.304], [4.389, 0.881, 6.033], [9.675, 8.285, 16.106], [0.928, 7.288, 10.74], [7.739, 1.352, 9.863], [3.386, 0.126, 7.075], [2.287, 1.849, 10.713], [0.468, 4.843, 10.034], [2.026, 5.938, 6.238], [5.755, 0.538, 12.417], [5.232, 9.591, 11.867], [6.73, 3.71, 9.216], [6.88, 1.986, 5.381], [7.811, 8.13, 5.616], [4.512, 8.522, 9.062], [0.859, 4.606, 8.534], [8.684, 1.939, 12.274], [8.604, 6.131, 13.038], [1.22, 8.806, 6.728], [0.68, 5.779, 11.317], [5.3, 5.444, 10.625], [9.922, 4.499, 5.991], [8.8, 5.603, 5.595], [1.813, 5.718, 7.839], [5.887, 7.891, 8.543], [9.383, 9.882, 16.195], [9.788, 5.606, 12.091], [4.095, 8.953, 12.81], [4.932, 5.23, 7.994], [3.539, 5.602, 5.772], [1.755, 9.74, 10.723], [10.335, 1.048, 10.411], [0.9, 5.006, 5.474], [4.889, 9.591, 10.268], [1.768, 8.362, 9.86], [8.09, 7.924, 10.155], [2.05, 8.947, 14.249], [4.967, 3.49, 6.08], [1.839, 7.519, 5.985], [1.567, 2.188, 15.236], [8.409, 1.913, 5.957], [7.998, 6.759, 7.832], [3.024, 1.074, 8.318], [6.232, 5.238, 23.104], [7.344, 3.488, 22.813], [3.252, 3.701, 19.533], [10.065, 10.486, 22.616], [3.537, 1.191, 13.775], [7.674, 1.739, 24.627], [7.019, 6.97, 19.46], [4.866, 1.736, 24.579], [10.064, 3.481, 22.611], [3.568, 10.485, 24.202], [6.65, 1.607, 21.053], [2.096, 10.485, 22.81], [7.345, 10.49, 22.814], [8.243, 4.429, 15.926], [0.98, 1.735, 23.092], [8.034, 0.097, 15.519], [0.982, 8.735, 23.095], [2.424, 8.736, 24.625], [2.423, 1.738, 24.618], [8.82, 3.486, 24.2], [0.982, 5.234, 23.094], [1.877, 6.93, 19.742], [9.369, 1.544, 20.104], [4.488, 2.21, 20.065], [6.233, 8.74, 23.102], [1.112, 4.614, 15.976], [5.186, 6.903, 20.415], [6.162, 5.176, 21.049], [4.816, 10.488, 22.619], [8.29, 0.14, 20.839], [7.055, 0.595, 17.394], [8.819, 10.488, 24.202], [7.676, 5.237, 24.629], [5.11, 3.356, 16.923], [10.118, 1.736, 24.572], [4.866, 5.237, 24.578], [2.094, 6.985, 22.811], [6.23, 1.739, 23.103], [1.015, 1.108, 18.068], [8.711, 7.736, 12.828], [3.568, 6.985, 24.203], [3.566, 3.485, 24.202], [5.123, 0.192, 20.12], [10.063, 6.984, 22.612], [4.866, 8.735, 24.575], [8.483, 4.267, 20.053], [2.423, 5.235, 24.624], [7.064, 10.425, 19.344], [5.086, 4.355, 18.805], [8.822, 6.986, 24.203], [7.676, 8.742, 24.629], [1.195, 1.803, 20.964], [10.303, 3.383, 20.48], [1.916, 5.189, 12.188], [4.815, 6.986, 22.619], [10.118, 5.234, 24.568], [4.815, 3.486, 22.62], [2.095, 3.487, 22.807], [10.118, 8.731, 24.571], [1.297, 8.642, 20.89], [4.149, 8.073, 15.875], [8.923, 8.758, 20.684], [5.75, 8.813, 21.009], [1.057, 2.888, 17.09], [2.901, 0.017, 16.285], [7.344, 6.989, 22.819], [6.513, 3.426, 19.989], [3.583, 9.122, 17.606], [9.025, 10.315, 17.718], [9.596, 2.822, 16.283], [5.217, 10.25, 17.974], [5.698, 1.589, 15.995], [5.5, 2.122, 13.853], [3.142, 3.165, 17.574], [4.145, 3.624, 15.03], [6.44, 8.534, 12.04], [3.306, 5.564, 20.416], [0.078, 0.124, 15.344], [6.378, 4.718, 16.339], [8.628, 10.007, 11.591], [6.806, 2.483, 18.143], [2.157, 4.187, 14.081], [1.064, 10.399, 19.631], [2.124, 0.287, 14.648], [2.212, 6.388, 14.607], [2.002, 6.148, 17.895], [3.548, 7.663, 14.171], [8.887, 5.725, 14.577], [3.224, 10.328, 19.539], [9.313, 5.448, 17.288], [9.597, 1.931, 14.182], [0.406, 6.661, 16.723], [1.613, 8.768, 18.159], [1.129, 3.679, 19.014], [7.63, 2.955, 14.487], [0.562, 5.357, 20.945], [3.855, 7.72, 19.155], [8.821, 6.664, 20.346], [7.134, 5.615, 12.572], [0.198, 3.586, 13.566]]}, "structure_after_r2SCAN": {"cell_angstrom": [10.5, 10.5, 30.0], "elements": "Si O Si Si Si O O O O Si O O Si O O O O O Si O O Si O O Si Si O Si O Si O O O O Si O O Si O Si O O O Si Si O Si Si Si O Si O O O Si O O O O O O O O Si O O O O O Si O O Hf O Hf O O O O O O Hf O O O Hf Hf O Hf O O Hf Hf Hf O O Hf O Hf O O Hf Hf Hf O Hf O O O Hf O O Hf Hf Hf O O O O O O Hf O O Hf O O O O O O O O O O Hf O O Hf Hf O O O O Pa O O O O O O O O Pa Pa Nb O O Nb O O O Pa Pa O O O O O Pa O O", "tags": "0000100111000100000111001101100111011011100001101100001110011011110010002212121222122121222221112111211221222211221221211221112222211111121111111111111111111111111111111111", "positions_angstrom": [[8.664, 9.329, 6.364], [10.185, 8.838, 6.303], [7.684, 6.596, 6.217], [7.259, 2.282, 8.643], [7.994, 8.613, 11.643], [2.057, 10.131, 6.285], [5.978, 1.662, 7.85], [4.575, 6.308, 13.132], [5.268, 3.813, 12.494], [2.794, 2.379, 9.232], [9.453, 3.037, 5.371], [3.985, 9.291, 7.761], [4.941, 5.082, 6.391], [10.26, 7.112, 18.838], [10.035, 4.465, 7.62], [1.264, 8.725, 8.349], [8.048, 9.364, 7.884], [1.68, 3.224, 8.417], [7.469, 8.053, 8.684], [0.875, 0.823, 12.72], [3.267, 7.696, 9.687], [1.207, 0.705, 11.12], [6.226, 5.941, 5.874], [8.746, 0.332, 5.754], [5.256, 4.416, 9.352], [5.552, 5.396, 12.19], [8.416, 2.32, 7.528], [8.851, 0.992, 10.902], [4.106, 3.281, 9.542], [5.539, 1.998, 6.304], [4.389, 0.881, 6.033], [9.592, 8.333, 15.986], [0.869, 7.323, 10.68], [7.715, 1.295, 9.82], [3.386, 0.126, 7.075], [2.273, 1.856, 10.686], [0.447, 4.831, 10.03], [2.026, 5.938, 6.238], [5.729, 0.601, 12.304], [5.226, 9.628, 11.814], [6.729, 3.7, 9.242], [6.88, 1.986, 5.381], [7.811, 8.13, 5.616], [4.512, 8.522, 9.062], [0.859, 4.606, 8.534], [8.734, 2.033, 12.124], [8.575, 6.199, 12.992], [1.22, 8.806, 6.728], [0.633, 5.827, 11.263], [5.287, 5.492, 10.58], [9.922, 4.499, 5.991], [8.8, 5.603, 5.595], [1.813, 5.718, 7.839], [5.887, 7.891, 8.543], [9.297, 9.928, 16.038], [9.743, 5.669, 12.039], [4.083, 9.009, 12.762], [4.932, 5.23, 7.994], [3.539, 5.602, 5.772], [1.78, 9.742, 10.713], [10.34, 1.003, 10.273], [0.9, 5.006, 5.474], [4.884, 9.618, 10.233], [1.775, 8.37, 9.842], [8.089, 7.962, 10.161], [1.983, 8.945, 14.135], [4.967, 3.49, 6.08], [1.839, 7.519, 5.985], [1.503, 2.226, 15.07], [8.409, 1.913, 5.957], [7.998, 6.759, 7.832], [3.024, 1.074, 8.318], [6.108, 5.266, 22.891], [7.22, 3.516, 22.6], [3.139, 3.732, 19.361], [9.941, 10.514, 22.403], [3.502, 1.183, 13.645], [7.55, 1.767, 24.414], [6.96, 7.007, 19.304], [4.741, 1.764, 24.366], [9.94, 3.509, 22.399], [3.444, 10.514, 23.989], [6.534, 1.645, 20.846], [1.972, 10.513, 22.597], [7.221, 10.519, 22.601], [8.147, 4.435, 15.812], [0.856, 1.764, 22.88], [7.958, 0.133, 15.344], [0.858, 8.764, 22.882], [2.3, 8.765, 24.412], [2.299, 1.766, 24.406], [8.696, 3.514, 23.987], [0.858, 5.262, 22.881], [1.782, 6.944, 19.594], [9.272, 1.537, 19.921], [4.361, 2.23, 19.855], [6.109, 8.768, 22.889], [0.989, 4.644, 15.842], [5.092, 6.935, 20.208], [6.068, 5.213, 20.85], [4.692, 10.517, 22.406], [8.154, 0.155, 20.639], [6.958, 0.638, 17.214], [8.695, 10.516, 23.989], [7.552, 5.265, 24.417], [5.011, 3.405, 16.771], [9.994, 1.765, 24.359], [4.742, 5.265, 24.365], [1.97, 7.014, 22.599], [6.106, 1.767, 22.89], [0.951, 1.121, 17.906], [8.714, 7.803, 12.826], [3.444, 7.013, 23.991], [3.442, 3.514, 23.99], [4.988, 0.224, 19.917], [9.939, 7.013, 22.399], [4.742, 8.764, 24.362], [8.379, 4.258, 19.854], [2.299, 5.264, 24.411], [6.943, 10.459, 19.138], [4.978, 4.395, 18.641], [8.698, 7.014, 23.99], [7.552, 8.77, 24.416], [1.09, 1.83, 20.764], [10.187, 3.378, 20.281], [1.882, 5.294, 12.151], [4.691, 7.014, 22.406], [9.994, 5.262, 24.356], [4.691, 3.514, 22.407], [1.971, 3.516, 22.594], [9.994, 8.759, 24.358], [1.181, 8.658, 20.706], [4.133, 8.121, 15.757], [8.822, 8.793, 20.488], [5.629, 8.846, 20.797], [0.976, 2.887, 16.937], [2.797, 0.053, 16.139], [7.22, 7.018, 22.606], [6.423, 3.466, 19.814], [3.473, 9.164, 17.451], [8.952, 10.387, 17.559], [9.519, 2.83, 16.144], [5.091, 10.303, 17.786], [5.623, 1.644, 15.839], [5.462, 2.148, 13.731], [3.042, 3.218, 17.397], [4.088, 3.605, 14.88], [6.45, 8.607, 12.046], [3.192, 5.578, 20.261], [0.005, 0.16, 15.198], [6.285, 4.764, 16.18], [8.652, 10.062, 11.614], [6.722, 2.531, 17.964], [2.073, 4.282, 14.022], [0.927, 10.405, 19.45], [2.066, 0.308, 14.482], [2.182, 6.406, 14.593], [1.896, 6.158, 17.759], [3.501, 7.7, 14.081], [8.845, 5.765, 14.523], [3.085, 10.344, 19.352], [9.202, 5.463, 17.168], [9.56, 1.956, 14.049], [0.284, 6.684, 16.619], [1.495, 8.793, 17.976], [1.024, 3.696, 18.837], [7.603, 2.962, 14.361], [0.416, 5.394, 20.731], [3.742, 7.73, 18.978], [8.742, 6.699, 20.182], [7.11, 5.701, 12.518], [0.144, 3.626, 13.476]]}, "run_times": ["melt and quench of 2 cells with the learned potential PET-MAD, 64 runs (172 atoms): 2,257 to 5,533 s each on 4 vCPUs (AMD EPYC, Intel Xeon).", "r²SCAN relaxation, 128 runs (172 atoms): 308 to 2,374 s each on 16 vCPUs (AMD EPYC, Intel Xeon).", "HSE06 single point, 4 runs (172 atoms): 555 to 691 s each on 16 vCPUs (AMD EPYC)."]}